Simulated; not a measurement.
{"formula": "YIr2GaSi", "space_group": "P4/nmm", "property": "optical response and colour of a metal", "method": {"name": "r²SCAN", "program": "dft", "known_error": "In our tests on 21 metals, its reflectance near 633 nm missed the measured one by 4 percentage points in the median, but by 19 to 28 in copper, TiN and AuAl₂, and in an earlier test by 38 in VN."}, "notes": ["The spectrum is that of independent particles, without local fields or spin–orbit coupling. The free electrons' damping isn't calculated, but taken as 0.1 eV. The transitions between bands are smeared by 0.1 eV, and their lifetimes, which would smooth peaks and dips, are left out.", "A reflectance is a flat surface's at normal incidence, and the colour is that of its mirror reflection in daylight. They and ε are means over polarisations. The film is free-standing and has that mean ε, and the sunlight is AM1.5G. The sphere is far smaller than the wavelength, and a value for a range is a mean over photon energy. The dip is the lowest clear local minimum from 390 to 750 nm, and its place is only rough.", "The lowest plasmon is taken as the first energy at which ε₁ rises through zero with an ε₂ under 2, or under 5 if that zero is sharp. The strongest peak of energy loss can lie far higher. Over 8 eV ε₁ often grazes zero, so the plasmon can be many eV wide, and another zero could have counted. Its energy hasn't been tested against measurement."], "structure": {"origin_choice": 2, "cell": {"a": 4.087, "c": 10.244}, "sites": [["Y", "2c", 0.25, 0.25, 0.2462], ["Ir", "2a", 0.75, 0.25, 0], ["Ir", "2c", 0.25, 0.25, 0.6467], ["Ga", "2b", 0.75, 0.25, 0.5], ["Si", "2c", 0.25, 0.25, 0.8754]], "relaxed_in": "r²SCAN", "starting_structure": "a calculated one, made by putting other elements into a structure from the Materials Project or the Crystallography Open Database and relaxing it with the learned potential PET-OMat"}, "values": {"unscreened_plasma_energy_of_free_electrons_eV": 4.45, "least_unscreened_plasma_energy_over_polarisations_eV": 3.98, "polarisation_of_plasmon_and_onset": "across c", "lowest_plasmon_eV": 19.11, "interband_onset_eV": null, "reflectance_percent": {"450 nm": 53, "550 nm": 44, "633 nm": 53, "650 nm": 54}, "permittivity_at_633_nm": {"ε1": 1.5, "ε2": 18}, "dip_in_reflectance": {"wavelength_nm": 550, "reflectance_percent": 44}, "interband_ε2": {"0.5 eV": 50, "0.75 eV": 24, "1 eV": 27, "1.25 eV": 13, "1.5 eV": 19, "2 eV": 17, "3 eV": 12, "5 eV": 7.4}, "colour_CIELAB": {"L*": 75, "a*": 6, "b*": -5, "C*": 7}, "sunlight_absorbed_by_an_opaque_piece_percent": 45, "daylight_through_a_10_nm_film_percent": 27, "width_of_hyperbolic_range_eV": 0.0, "absorption_of_a_small_sphere_in_water_um2_per_um3": {"400 to 700 nm": 16, "700 to 1350 nm": 6.4}, "mean_interband_ε2_from_800_to_2500_nm": 23}, "ground_state": {"method": "r²SCAN", "program": "dft", "energy_above_hull_meV_per_atom": 0, "magnetic_order": "none"}, "notes_on_the_results": {"notes": ["The free electrons' plasma energy is 4.45 eV (4.7 across c and 4.0 along c). The plasmon is given for light polarised across c, where the crystal conducts best. That polarisation's ε₁ first rises through zero at 1.19 eV, but with an ε₂ of 8.5 that is too damped to count as a plasmon. The lowest zero that is sharp, or has little loss, is the plasmon at 19.11 eV.", "Up to 8 eV, the mean ε₂ of the transitions between bands has local peaks of 22 at 1.6 eV and 20 at 2.5 eV. For light polarised across c, the ε₂ of the transitions between bands is already over 1 at 0.3 eV, the lowest energy that is looked at, so no onset is given. A clear window, in which it stays under 1 just above the plasmon, is looked for only where the plasmon lies under 5 eV.", "At 633 nm, by axis, ε is 5.2 + 21i across c and −5.9 + 13i along c. Depending on the polarisation, it reflects 51% across c and 58% along c, a contrast of 7 points.", "Between 0.5 and 5 eV, a small sphere of it in water absorbs with its most prominent peak at 1.16 eV, where its cross-section for each volume is 9.9 μm² per μm³ and ε is −1.9 + 8.9i for the polarisation that absorbs most. By 5 eV that cross-section has risen further, to 48. The sphere's plasmon needs ε₁ near −3.5 and a small ε₂.", "From 1.19 eV to 2.17 eV, ε₁ is negative for one polarisation and positive for another, and that is the widest of several such stretches. But to count as hyperbolic it has to be larger in size than ε₂ in both, and no such range is 0.05 eV wide. Within that stretch it comes nearest at 1.27 eV, where ε is 5.1 + 8.8i across c and −12 + 23i along c."]}, "run_times": {"this_property": ["r²SCAN single point with independent-particle optics (10 atoms, 384 k-points, 192-point k-mesh for the optics, 147 bands, k·p interpolation between the k-points): 75 s on 4 vCPUs (AMD EPYC)."]}}